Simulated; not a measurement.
{"formula": "V4MoSn", "space_group": "P4/mmm", "property": "altermagnetism and spin splitting", "method": {"name": "r²SCAN", "program": "dft", "known_error": "Its classing of a given order agreed with a second analysis for all 137 antiferromagnets in our tests, so it is as sure as the calculated order and structure."}, "notes": ["The values leave out spin–orbit coupling.", "The remaining notes are on the crystal's structure and ground state.", "r²SCAN can give a metal moments that are too large, or that the real one lacks, and can choose the wrong order.", "r²SCAN's large moments on V made several metals' volumes over 5% too large in our tests."], "structure": {"cell": {"a": 3.152, "c": 9.176}, "sites": [["V", "2g", 0, 0, 0.3106], ["V", "2h", 0.5, 0.5, 0.1635], ["Mo", "1a", 0, 0, 0], ["Sn", "1d", 0.5, 0.5, 0.5]], "relaxed_in": "r²SCAN", "starting_structure": "a calculated one from the Open Quantum Materials Database"}, "values": {"is_altermagnet": false, "largest_spin_moment_within_a_sphere_μB": 1.67}, "ground_state": {"method": "r²SCAN", "program": "dft", "energy_above_hull_meV_per_atom": 90, "magnetic_order": "antiferromagnetic"}, "notes_on_the_results": {"notes": ["In the calculated order, spins are opposed in all of the V1–V1 pairs at 3.15 Å and in all at 3.48 Å. An element's sites are numbered as they come in the structure. The real crystal's pattern can be another.", "It isn't an altermagnet, since a translation takes one spin's atoms to the other's, which makes the two spins' bands the same at every k-point. None of the orders that were searched is one."]}}